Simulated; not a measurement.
{"formula": "Cs5H3I2", "space_group": "C2/m", "property": "spin–orbit splittings at the band edges", "method": {"name": "r²SCAN with spin–orbit coupling", "program": "dft", "known_error": "In our tests on 11 semiconductors with no atom heavier than tellurium, r²SCAN's split-off energies were typically 5% under the measured ones (in Carrier and Wei, arXiv:cond-mat/0403409), while its gaps are usually too narrow, and its spin splittings have had only one test against measurement (Sakano et al., arXiv:1205.3005)."}, "notes": ["The bands, and so the gap, were made self-consistent with spin–orbit coupling, with no atom moved.", "The crystal has an inversion, which with time reversal keeps every level twofold, so no band's spins are split.", "Coordinates of k are in the reciprocal axes of the conventional cell.", "The remaining notes are on the crystal's structure and ground state.", "The gap in r²SCAN+rVV10 is typically 20 to 30% too narrow, by our tests."], "values": {"r²SCAN_gap_without_the_coupling_eV": 3.18, "r²SCAN_gap_with_the_coupling_eV": 3.18, "valence_top_at": "zone-boundary point k = (0.5, 0.5, 0)", "conduction_bottom_at": "zone-boundary point k = (0.5, 0.5, 0)", "valence_spin_splitting_meV": 0, "valence_spin_splitting_coefficient_α_eV_Å": 0, "conduction_spin_splitting_meV": 0, "conduction_spin_splitting_coefficient_α_eV_Å": 0}, "structure": {"cell": {"a": 16.817, "b": 4.979, "c": 11.987, "beta": 124.36}, "sites": [["Cs", "2a", 0, 0, 0], ["Cs", "4i", 0.0729, 0, 0.4072], ["Cs", "4i", 0.3109, 0, 0.1783], ["H", "2d", 0, 0.5, 0.5], ["H", "4i", 0.1168, 0, 0.878], ["I", "4i", 0.3256, 0, 0.7306]], "relaxed_in": "r²SCAN+rVV10", "starting_structure": "a calculated one from the Alexandria database"}, "ground_state": {"method": "r²SCAN+rVV10", "program": "dft", "energy_above_hull_meV_per_atom": 35, "magnetic_order": "none"}, "notes_on_the_results": {"notes": ["Without the coupling, neither edge is a threefold level that lies clear of the other bands, so no split-off energy is given."]}, "run_times": {"this_property": ["r²SCAN single point, 2 runs (10 atoms): 17 s (24 k-points) and 35 s (108 k-points) on 4 vCPUs (Intel Xeon).", "r²SCAN single point with band energies (10 atoms, 24 k-points, bands at 75 k-points): 17 s on 16 vCPUs (Intel Xeon).", "r²SCAN single point with band energies (10 atoms, 24 k-points, bands at 38 k-points): 21 s on 4 vCPUs (Intel Xeon).", "r²SCAN+SOC single point with band energies (10 atoms, 24 k-points, with a search for the band edges over many further k-points): 21 s on 16 vCPUs (Intel Xeon).", "Together these used 15 vCPU-minutes."]}}